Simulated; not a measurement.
{"formula": "Te2Se", "space_group": "P6_3mc", "property": "Raman spectrum", "method": {"name": "harmonic modes at Γ, from force constants by displacements in r²SCAN+rVV10, and Born charges and Raman tensors by perturbation theory in r²SCAN, with Placzek's formula for a powder's areas at 532 nm and 300 K, off resonance", "program": "The DFT code, with our own scripts for the modes, their symmetries and their areas", "known_error": "In our tests on 40 insulators, half of 110 measured Raman lines were met within 1.4%, and nine in ten within 7%."}, "notes": ["Strongest means of largest area. Widths aren't calculated, and a narrow line may stand taller.", "Only a few kinds of bond are examined in naming a mode's motion, so it may also stretch others.", "Polar modes are given at their transverse frequencies, with only the Raman area that is scattered within about 15 cm⁻¹ of those. Their longitudinal and oblique waves scatter at other frequencies, and are left out of the lines, the total and the shares.", "Stability away from Γ wasn't calculated.", "The values leave out spin–orbit coupling.", "The remaining notes are on the crystal's structure and ground state.", "Without spin–orbit coupling, a narrow gap in r²SCAN+rVV10 of a compound of Sb, Te, Hg or Tl can be too wide as well as too narrow.", "With spin–orbit coupling a gap in r²SCAN+rVV10 is usually too narrow, so it needn't be nearer the real one than the gap without."], "caution": "Some of these results are doubtful; see the notes after them.", "values": {"lines_allowed_by_symmetry": 7, "strongest_line_cm-1": null, "strongest_line_percent_of_area": null, "strongest_line_efficiency_1e-9_per_cm_per_sr": null, "total_efficiency_1e-9_per_cm_per_sr": null, "lines": [{"frequency_cm-1": 20, "symmetry": "E2", "area_percent_of_strongest": null, "kinetic_energy_and_motion": "Te 83%, Se 17%"}, {"frequency_cm-1": 67, "symmetry": "E1", "area_percent_of_strongest": null, "kinetic_energy_and_motion": "Te 67%, Se 33%; stretches Te–Se"}, {"frequency_cm-1": 85, "symmetry": "E2", "area_percent_of_strongest": null, "kinetic_energy_and_motion": "Te 60%, Se 40%; stretches Te–Se and Te–Te"}, {"frequency_cm-1": 112, "symmetry": "E2", "area_percent_of_strongest": null, "kinetic_energy_and_motion": "Te 56%, Se 44%"}, {"frequency_cm-1": 113, "symmetry": "E1", "area_percent_of_strongest": null, "kinetic_energy_and_motion": "Te 57%, Se 43%"}, {"frequency_cm-1": 130, "symmetry": "A1", "area_percent_of_strongest": null, "kinetic_energy_and_motion": "Se 54%, Te 46%"}, {"frequency_cm-1": 201, "symmetry": "A1", "area_percent_of_strongest": null, "kinetic_energy_and_motion": "Te 77%, Se 23%; stretches Te–Te and Te–Se"}], "optical_modes_by_where_symmetry_allows_them": {"Raman": "3E2", "Raman and infrared": "2A1 + 2E1", "neither Raman nor infrared": "3B1"}, "mean_electronic_permittivity": 26.89}, "structure": {"cell": {"a": 4.07, "c": 12.738}, "sites": [["Te", "2a", 0, 0, 0], ["Te", "2b", "1/3", "2/3", 0.1472], ["Se", "2b", "1/3", "2/3", 0.7738]], "relaxed_in": "r²SCAN+rVV10", "starting_structure": "a calculated one from the Open Quantum Materials Database"}, "ground_state": {"method": "r²SCAN+rVV10", "program": "dft", "energy_above_hull_meV_per_atom": 56, "magnetic_order": "none"}, "notes_on_the_results": {"notes": ["In r²SCAN+rVV10 the least direct gap is only 0.65 eV, under our limit of 0.7 eV, below which a response of third order depends strongly on the gap, and may not be converged. So the lines' areas are unsettled, and nothing that rests on them counts as a value.", "Its lines under 50 cm⁻¹ aren't counted among the strongest, in the shares or in the efficiencies. They lie close to the laser's own line, and their areas go nearly as the inverse square of an unsure frequency. As calculated, and in percent of the strongest line above 50 cm⁻¹, the area is 90 at 20 cm⁻¹.", "By the unsettled areas, the line of largest area above 50 cm⁻¹, at 130 cm⁻¹ and of symmetry A1, has an efficiency of 683850 × 10⁻⁹ per cm and steradian, and 69% of the area of all the transverse lines above 50 cm⁻¹. Together, they have 986321 × 10⁻⁹ per cm and steradian.", "In the vibration at 130 cm⁻¹, with the largest move of an atom taken as 0.1 Å, the first-order changes of length include +0.05 Å for Te–Se (2.85 Å long) and +0.05 Å for Te–Te (3.01 Å long).", "With a least direct gap of only 0.65 eV in r²SCAN+rVV10, the Raman strengths are rough, and in our test a gap of 1.2 eV gave ZnO the wrong strongest line. They grow fast as a gap narrows, so any error in the gap shows in them, and a laser of 2.33 eV that is near the real gap, or above it, gives other strengths, by resonance.", "The remaining notes are on the crystal's structure and ground state.", "The crystal's relaxation began in space group Cmc2_1 with 6 atoms in the primitive cell, and ended within 0.03 Å of the higher symmetry of space group P6_3mc.", "The crystal lies 56 meV per atom above another structure of this formula, one from our own calculations in space group C2, whose strongest bonds, judged by their lengths, form chains."]}, "run_times": {"this_property": ["r²SCAN+rVV10 finite-difference Γ-point phonons with their ground state (6 atoms, 243 k-points): 77 s on 16 vCPUs (AMD EPYC).", "r²SCAN DFPT permittivity and Born charges with their ground state (6 atoms, 243 k-points, 784-point k-mesh for the density and further k-points of its own for the field's response): 88 s on 16 vCPUs (AMD EPYC).", "r²SCAN DFPT Raman tensors and χ⁽²⁾ with their ground state (6 atoms, 72 k-points, 400-point k-mesh for the density and further k-points of its own for the field's response): 7.2 min on 16 vCPUs (AMD EPYC).", "Together these used 2.7 vCPU-hours."]}}